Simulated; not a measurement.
{"material": "amorphous Hf₄₈Y₃₃Si₁₉ oxide", "family": "amorphous high-κ oxides", "design": {"base": "Hf", "second": "Y", "second_percent": 33, "third": "Si", "third_percent": 19, "fourth": null, "fourth_percent": 0, "nitrogen": 0}, "nominal_atomic_percent": {"Hf": 16.93, "O": 64.73, "Si": 6.7, "Y": 11.64}, "method": "One cell of this glass, which learned potentials quenched from the melt and DFT then relaxed. One cell's values scatter about the glass's. Springs kept the hot anions from pairing. So fast a quench leaves more disorder than a real glass has, and the composition may really crystallise or unmix. VASP then calculated the cells in r²SCAN+rVV10 at one k-point, without spin. A learned potential proposes how the ions follow a strain or a field, and directions in which it slides are pinned. That can leave one cell's modulus a fifth too high. The moduli are Voigt's averages, an upper bound. Neighbours are counted within 1.32 times the cation's usual distance to its three nearest anions, and their means are over the cations. The mean bond length averages each kind of bond's median. The formation energy is from the elements' crystals and molecules, with no correction. The electrons' responses are plain r²SCAN's. The spectrum is of independent electrons on a finer mesh, with the empty bands raised by HSE06's shift. Tauc's line is fitted where α is 30,000 to 200,000 per cm, and no gap is given where it ends well below the cells' lowest transitions. The index is at 633 nm, from ε∞ in a finite field, with that spectrum's dispersion.", "check_against_measurements": {"summary": "Against measurements on dense films and bulk glasses of oxides and oxynitrides, this method's mean error, and its root-mean-square error in a change, were: density 1% low and 5% (45 cases); Young's modulus 18% low and 21% (29 cases); index 1% high and 3% (34 cases); dielectric constant κ 3% low and 37% (76 cases); Tauc gap 13% low and 23% (31 cases, and 1 with no value). Over amorphous materials of all sorts, they were 1% high and 2% for 50 bond lengths, and 1% high and 13% for 53 coordination numbers. No formation energy or thermal conductivity was compared.", "properties": {"density": {"bar": "met", "least_change_taken_as_resolved": "12%"}, "Young's modulus": {"bar": "missed, with an error in a change of 21% (23% among films), against a bar of 11% and 64% for predicting no change", "least_change_taken_as_resolved": "26%"}, "refractive index": {"bar": "missed, with an error in a change of 4.1% among films, against a bar of 3.5% and 19% for predicting no change", "least_change_taken_as_resolved": "7%"}, "dielectric constant κ": {"bar": "missed, with an error in a change of 37% (45% among films), against a bar of 15% and 90% for predicting no change", "least_change_taken_as_resolved": "57%"}, "Tauc gap": {"bar": "missed, with an error in a change of 23%, against a bar of 9% and 39% for predicting no change", "least_change_taken_as_resolved": "26%"}, "mean bond length": {"bar": "missed, with an error in a change of 2.7% among films, against a bar of 2% and 22% for predicting no change", "least_change_taken_as_resolved": "4%"}, "mean coordination number": {"bar": "missed, with an error in a change of 13% (15% among films), against a bar of 10% and 69% for predicting no change", "least_change_taken_as_resolved": "17%"}}}, "atoms_in_the_cell": {"Hf": 17, "O": 66, "Si": 7, "Y": 12}, "density_g_per_cm3": 6.593, "youngs_modulus_gpa": 96.345, "mean_coordination": 5.861, "mean_bond_length_angstrom": 2.107, "formation_energy_ev_per_atom": -3.624, "static_dielectric_constant": 15.562, "refractive_index": 1.932, "tauc_gap_ev": 5.767, "bulk_modulus_gpa": 79.768, "shear_modulus_gpa": 37.093, "electronic_dielectric_constant": 3.638, "hse06_gap_between_levels_at_gamma_ev": 5.554, "failures": [], "structure_from_the_learned_potential": {"cubic_cell_side_angstrom": 11.112, "positions_angstrom": {"Hf": [[0.124, 1.367, 1.983], [3.429, 6.34, 2.658], [1.468, 9.146, 1.563], [9.38, 8.823, 3.723], [4.404, 9.402, 0.344], [1.237, 8.06, 4.717], [3.629, 3.435, 8.537], [1.263, 3.857, 0.166], [9.721, 7.981, 7.409], [1.284, 5.957, 7.808], [2.97, 1.367, 3.105], [6.499, 7.048, 5.385], [2.238, 9.021, 8.236], [0.455, 2.787, 8.176], [1.799, 4.67, 4.975], [4.643, 3.776, 5.528], [9.8, 6.675, 0.345]], "O": [[8.034, 7.669, 0.466], [0.621, 4.137, 6.654], [2.962, 7.778, 1.02], [9.756, 3.505, 9.046], [1.833, 4.443, 9.151], [7.691, 5.845, 3.862], [0.831, 2.212, 10.08], [8.544, 5.69, 9.929], [5.238, 7.839, 10.521], [10.903, 1.206, 7.109], [0.992, 1.049, 3.703], [0.577, 7.906, 7.948], [9.875, 4.553, 4.11], [8.012, 4.663, 7.527], [10.82, 3.21, 1.317], [4.997, 10.973, 10.265], [10.255, 5.939, 7.899], [7.368, 9.91, 10.323], [2.782, 8.353, 3.43], [6.799, 0.67, 2.987], [3.521, 0.006, 4.402], [8.134, 2.181, 6.421], [11.042, 8.273, 0.538], [3.665, 2.439, 10.295], [8.665, 9.901, 2.001], [8.947, 10.898, 4.249], [1.673, 6.479, 5.934], [9.729, 7.07, 2.692], [0.978, 10.604, 8.526], [6.063, 5.149, 5.811], [9.777, 0.337, 9.471], [4.785, 4.735, 9.599], [4.699, 2.154, 2.331], [6.927, 0.612, 8.36], [3.033, 10.612, 1.516], [6.988, 3.192, 1.995], [5.113, 7.123, 3.747], [4.984, 8.242, 6.126], [3.667, 4.871, 4.077], [5.929, 10.547, 5.826], [10.273, 8.016, 5.345], [2.836, 2.618, 4.782], [2.319, 1.965, 7.785], [3.178, 4.576, 6.72], [2.781, 4.893, 0.983], [3.71, 10.279, 7.385], [1.987, 2.034, 1.382], [9.131, 1.312, 1.934], [5.089, 5.778, 1.375], [1.49, 6.04, 3.486], [6.177, 2.786, 4.474], [5.981, 9.389, 8.296], [7.761, 7.501, 7.009], [8.851, 5.169, 1.561], [2.839, 7.082, 8.572], [0.421, 10.872, 0.812], [0.112, 5.429, 10.9], [7.435, 8.438, 4.164], [6.945, 2.965, 10.458], [5.544, 9.147, 1.937], [2.679, 9.519, 10.16], [0.285, 9.191, 3.221], [9.361, 8.252, 9.369], [9.656, 10.06, 7.225], [1.704, 9.426, 6.045], [5.11, 2.82, 7.297]], "Si": [[5.136, 9.662, 6.918], [8.332, 0.173, 2.775], [9.15, 5.588, 3.126], [9.163, 4.96, 8.614], [6.319, 10.65, 9.38], [10.575, 11.078, 8.15], [6.196, 2.206, 2.966]], "Y": [[9.49, 9.86, 10.951], [8.057, 4.018, 5.378], [6.621, 7.171, 2.038], [2.342, 0.678, 10.517], [4.783, 9.404, 3.937], [7.196, 7.684, 9.524], [2.104, 0.523, 6.072], [3.631, 6.354, 10.49], [5.131, 3.62, 0.456], [7.943, 0.145, 6.279], [7.05, 2.776, 8.338], [8.684, 3.214, 0.568]]}}, "structure_relaxed_by_dft": {"cubic_cell_side_angstrom": 11.048, "positions_angstrom": {"Hf": [[0.141, 1.326, 2.056], [3.382, 6.304, 2.649], [1.486, 9.07, 1.545], [9.302, 8.811, 3.719], [4.429, 9.37, 0.359], [1.24, 8.179, 4.689], [3.614, 3.439, 8.54], [1.299, 3.762, 0.211], [9.735, 7.883, 7.382], [1.46, 5.85, 7.634], [3.034, 1.233, 3.064], [6.474, 6.974, 5.41], [2.227, 8.974, 8.222], [0.437, 2.796, 8.125], [1.161, 4.838, 4.555], [4.384, 3.804, 5.524], [9.761, 6.664, 0.184]], "O": [[7.975, 7.577, 0.429], [0.674, 4.042, 6.49], [3.018, 7.749, 1.043], [9.61, 3.424, 8.899], [1.756, 4.403, 9.114], [7.781, 5.81, 3.898], [0.696, 2.182, 10.057], [8.455, 5.625, 9.77], [5.223, 7.804, 10.444], [10.884, 1.157, 7.102], [1.048, 1.12, 3.777], [0.654, 7.777, 7.856], [10.095, 4.693, 4.04], [7.955, 4.657, 7.354], [10.825, 3.197, 1.499], [4.994, 10.962, 10.221], [10.276, 5.831, 7.8], [7.358, 9.85, 10.266], [2.83, 8.284, 3.464], [6.748, 0.68, 2.995], [3.456, 10.846, 4.322], [8.09, 2.158, 6.35], [0.012, 8.19, 0.492], [3.493, 2.556, 10.385], [8.559, 9.816, 1.982], [8.926, 10.891, 4.199], [1.466, 6.424, 5.701], [9.635, 7.143, 2.616], [0.899, 10.469, 8.669], [5.958, 5.098, 5.708], [9.631, 0.37, 9.438], [4.818, 4.716, 9.577], [4.69, 2.144, 2.268], [6.891, 0.642, 8.301], [3.056, 10.552, 1.535], [7.047, 3.191, 2.047], [5.089, 6.971, 3.757], [4.966, 8.182, 6.124], [3.169, 4.77, 4.052], [5.892, 10.502, 5.796], [10.206, 8.009, 5.321], [3.158, 2.303, 4.849], [2.314, 1.924, 7.877], [3.197, 4.711, 6.916], [2.723, 4.944, 1.003], [3.697, 10.24, 7.389], [1.972, 1.964, 1.403], [9.087, 1.268, 1.832], [5.061, 5.724, 1.391], [1.261, 6.283, 3.186], [6.033, 2.825, 4.459], [5.975, 9.353, 8.258], [7.746, 7.444, 7.021], [8.82, 5.166, 1.543], [2.916, 7.056, 8.478], [0.45, 10.791, 0.823], [11.006, 5.191, 10.856], [7.359, 8.401, 4.181], [6.935, 2.909, 10.417], [5.584, 9.052, 1.929], [2.693, 9.444, 10.153], [0.281, 9.236, 3.198], [9.407, 8.095, 9.386], [9.601, 9.957, 7.247], [1.655, 9.456, 6.105], [5.04, 2.83, 7.252]], "Si": [[5.109, 9.617, 6.897], [8.268, 0.181, 2.723], [9.192, 5.637, 3.061], [9.107, 4.915, 8.458], [6.315, 10.617, 9.337], [10.494, 11.006, 8.163], [6.16, 2.229, 2.969]], "Y": [[9.469, 9.819, 10.914], [7.881, 3.943, 5.265], [6.635, 7.09, 2.038], [2.273, 0.676, 10.428], [4.864, 9.296, 3.935], [7.15, 7.626, 9.434], [2.189, 0.597, 6.035], [3.634, 6.338, 10.435], [5.156, 3.613, 0.473], [7.915, 0.126, 6.265], [7.009, 2.799, 8.28], [8.738, 3.238, 0.497]]}}, "run_times": ["melt and quench on the learned potential PET-MAD-S 1.6 (with VASP's single points, to correct its pressure), 6 runs (97 to 102 atoms): 5,770 to 8,159 s each on 4 vCPUs (AMD EPYC, Intel Xeon).", "r²SCAN+rVV10 relaxation in VASP, 6 runs (97 to 102 atoms): 329 to 1,253 s each on 16 vCPUs (AMD EPYC, Intel Xeon).", "r²SCAN response to a field in VASP, 4 runs (99 to 102 atoms): 1,297 to 1,896 s each on 16 vCPUs (AMD EPYC).", "r²SCAN+rVV10 force constants in VASP, 4 runs (99 to 102 atoms): 347 to 1,734 s each on 16 vCPUs (AMD EPYC, Intel Xeon).", "r²SCAN+rVV10 elastic constants in VASP, 6 runs (97 to 102 atoms): 795 to 1,240 s each on 16 vCPUs (AMD EPYC, Intel Xeon).", "HSE06 levels in VASP, 4 runs (99 to 102 atoms): 286 to 381 s each on 16 vCPUs (AMD EPYC).", "r²SCAN optical spectrum in VASP, 4 runs (99 to 102 atoms): 429 to 1,627 s each on 16 vCPUs (AMD EPYC, Intel Xeon)."]}